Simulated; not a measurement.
{"step": "Ta(NH)Cl5* → TaCl5* + NH*", "face": "ε-TaN(10-11)", "about": "Part of a network of reactions for the thermal atomic layer deposition of TaN on itself. The slab was cut from the crystal at rev-vdW-DF2's lattice (a = 5.210, c = 2.913 Å), and is 9.2 Å thick, with its lowest 58% of atoms held and N outermost. In rev-vdW-DF2 it had the lowest surface energy of 12 endings with the film's own formula, of 4 low-index faces that aren't polar, each in its smallest cell. In rev-vdW-DF2's tests of this slab with Cl, CO and an adatom, a finer k-mesh than the energies' moved an energy of adsorption by up to 0.02 eV (0.7%), a wider cell (where the site was the same) by 0.006 eV (0.3%), and more held layers by 0.03 eV (1.1%), where the percentages are of those energies' mean size. Vibrations are taken on a rigid slab, so by the reduced mass the stretch of a bond to one of its N, other than H's, can be a quarter or more too low. The film is taken to be this form of the crystal, though it may grow in another, or be amorphous.", "method": "Plane-wave PAW DFT in our DFT code. rev-vdW-DF2 made the structures and vibrations, from starts that learned potentials proposed, and r²SCAN+rVV10, optB88-vdW and RPBE are single points on those structures. optB88-vdW is close kin to rev-vdW-DF2, so their agreement shows little, and RPBE has no dispersion, so it binds large fragments too weakly. A star marks what is adsorbed. Each fragment is alone in its cell on a clean face, where a film that grows is crowded and rough. Energies are electronic, with no zero-point energy unless they say so. The slab is Ta48N48, with its lowest 56 atoms held, in a cell of 1.12 nm² by 27.5 Å, with a dipole correction. Its k-mesh is 2×2 shifted for structures and 3×3 shifted for energies, which are extrapolated from a Gaussian smearing of 0.2 eV. Each energy had a search for lower electronic states. rev-vdW-DF2's also tested for a magnet, and the other methods have spin only where it found one. Wavenumbers are with the slab held still, so by the reduced mass the stretch of a bond to one of its atoms is too low, by up to about half where that atom is much the lighter. Reactants and products are each at their lowest found, and apart, from runs that aren't among those timed here. For a metal complex that any cycle doses, a whole silane, H2, O2, O3 and N2O, that is only among the forms in which it lands from the gas. Atoms count as bonded within 1.22 times the sum of their covalent radii plus 0.1 Å, and hollows of different stacking aren't told apart.", "search": "The learned potential PET-MAD began 18 scans and 40 guesses with the bonds half made, and refined the lowest, which it also tried at 24 other places. Another learned potential climbed from 32 copies of the lowest tops. DFT tried 3 of the lowest paths, and a lower one may exist. Moves between sites and conformers are taken to be faster than the step. One calculator jumped between all these structures, which is the likely cause of any warning on its trajectory's energy.", "known_errors": ["Against 15 barriers of small molecules on Ru, Rh, Ir and NiAl, derived from measurements (three are those of functionals that match molecular beams, one of them RPBE), the mean absolute error was 0.41 eV (46% of the mean size) in rev-vdW-DF2, 0.50 (55%) in r²SCAN+rVV10, 0.35 (39%) in optB88-vdW and 0.16 (18%) in RPBE. On average rev-vdW-DF2 put the 7 from the gas 0.56 eV (77%) too low, the 5 splittings on the surface 0.29 eV (31%) too low and the 3 recombinations 0.28 eV (22%) too high. In rev-vdW-DF2, 29 differences between them of over 0.2 eV (0.87 on average) were 58% off, and 86% had the right sign. So rev-vdW-DF2 missed our pass mark (0.2 eV and 25%, with differences under 50% off and 85% right in sign). RPBE met it. Trends between faces are barely tested. No measured case had a halogen, a precursor or a large ligand, or was on Mo or a silicide.", "In all 26 whole reactions that were checked against tabulated enthalpies (of metal halides, carbonyls and RuO₄), all four methods put the way from the gaseous precursor to the film too far uphill, by a mean 1.6 to 1.9 eV a molecule (47% to 57% of the mean size). Their spread doesn't show this error, and how it's shared among the steps is unknown.", "A random 162 steps were searched again on PET-MAD alone, about three times as hard and from another seed. In rev-vdW-DF2 its top was over 0.1 eV lower (about 14% of a typical barrier) in 24, and that much higher in 11. Only 10 of the lower ones were converged saddles that lead to the products, and those were at most 0.5 eV lower.", "As a test of the program alone, VASP made r²SCAN+rVV10 single points on the same structures for 1099 steps of smaller fragments without spin. Its barriers differed from our DFT code's by a mean 0.004 eV (0.6% of their mean size), and by at most 0.03."], "outcome": "The top is a saddle that was converged on DFT's forces, with a negative curvature along its mode. DFT relaxations from its two sides gave the structures before and after it. Those could stop at 0.05 eV/Å, so either may be a shelf and no true minimum.", "reaction_energy_eV": {"rev-vdW-DF2": -1.2, "r²SCAN+rVV10": -1.25, "optB88-vdW": -1.23, "RPBE": -1.18, "range": "0.07 eV, 6% of their mean size (0.05 eV without RPBE)", "signs": "agree"}, "in_rev-vdW-DF2": {"apart": {"Ta(NH)Cl5*": "Ta to 4 Ta; Cl to 1 Ta (×3); N to 2 Ta", "TaCl5*": "Ta to 1 N and 2 Ta; Cl to 1 Ta; Cl to 2 Ta (×2)", "NH*": "N to 3 Ta"}, "along_the_path": {"before": {"eV_against_the_top_on_the_structures_mesh": -0.81, "parting_Ta1–N7_Å": 2.08, "bonded": "Ta to 1 Ta; Cl to 1 Ta (×2); N to 2 Ta"}, "top": {"eV_against_the_top_on_the_structures_mesh": 0.0, "parting_Ta1–N7_Å": 3.05, "bonded": "Ta to 1 Ta; Cl to 1 Ta (×2); N to 2 Ta"}, "after": {"eV_against_the_top_on_the_structures_mesh": -3.3, "parting_Ta1–N7_Å": 4.13, "bonded": "Ta to 1 N and 2 Ta; Cl to 1 Ta; Cl to 2 Ta (×2); N to 3 Ta"}}, "at_the_top": {"bonds_to_the_slab_Å": {"Ta1–Ta(s)": [3.5], "Cl3–Ta(s)": [2.86], "Cl6–Ta(s)": [2.46], "N7–Ta(s)": [2.0, 2.21]}, "own_bonds_Å": {"Ta1–Cl2": 2.35, "Ta1–Cl3": 2.37, "Ta1–Cl4": 2.29, "Ta1–Cl5": 2.29, "Ta1–Cl6": 2.53, "N7–H8": 1.03}, "bader_charge_e": -1.65, "bader_charges_e": {"Ta1": 2.12, "Cl2": -0.54, "Cl3": -0.59, "Cl4": -0.47, "Cl5": -0.51, "Cl6": -0.65, "N7": -1.4, "H8": 0.39}, "work_function_eV": {"clean": 4.28, "with_it": 5.12}, "d_band_centre_of_the_bonded_atoms_when_clean_eV": 0.84, "largest_move_of_a_slab_atom_Å": 0.29, "wavenumbers_cm-1": "24i 28 35 48 74 94 102 113 138 144 156 161 176 220 285 305 332 363 365 372 564 655 797 3225", "structure_Å": "Ta1 0.00 0.00 2.72; Cl2 -0.48 1.96 3.92; Cl3 -2.23 0.07 1.90; Cl4 -0.27 -1.24 4.62; Cl5 2.25 0.43 2.76; Cl6 0.17 -2.34 1.76; N7 -0.13 2.31 0.73; H8 -0.25 2.45 1.75; Ta(s) 0.59 -1.35 -0.46; Ta(s) -1.52 1.23 -0.62; Ta(s) 0.52 3.77 -0.47"}}, "notes": ["Past the top further bonds part, to give TaCl4* + NH* + Cl*, so the path doesn't end at the equation's products, and any backward rate follows only from detailed balance."], "run_times": ["a search for a fragment's poses with the learned potential PET-MAD (104 atoms): 1,385 s on 16 vCPUs (Intel Xeon).", "a search for a step's saddles with the learned potential PET-MAD (104 atoms): 2,469 s on 16 vCPUs (Intel Xeon).", "rev-vdW-DF2 search for a saddle and its ends in our DFT code, with the learned potential PET-MAD choosing the steps, 2 runs (104 atoms): 2,296 to 6,781 s each on 16 vCPUs (AMD EPYC, Intel Xeon).", "rev-vdW-DF2 relaxation of a slab in our DFT code (96 atoms): 72 s on 16 vCPUs (AMD EPYC).", "rev-vdW-DF2 single point on a slab in our DFT code, with a search for lower electronic states, 3 runs (96 to 104 atoms): 88 to 696 s each on 16 vCPUs (AMD EPYC, Intel Xeon).", "r²SCAN+rVV10 single point on a slab in our DFT code, with a search for lower electronic states, 2 runs (96 to 104 atoms): 280 to 552 s each on 16 vCPUs (AMD EPYC, Intel Xeon).", "optB88-vdW single point on a slab in our DFT code, with a search for lower electronic states, 2 runs (96 to 104 atoms): 127 to 136 s each on 16 vCPUs (AMD EPYC, Intel Xeon).", "RPBE single point on a slab in our DFT code, with a search for lower electronic states, 2 runs (96 to 104 atoms): 80 to 103 s each on 16 vCPUs (AMD EPYC, Intel Xeon).", "searches for saddles and their ends with a learned potential, and not DFT (104 atoms): 43 s on one shared H100.", "rev-vdW-DF2 force constants of an adsorbate by finite differences in our DFT code, 2 runs (104 atoms): 1,331 to 2,219 s each on 16 vCPUs (Intel Xeon)."]}